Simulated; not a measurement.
{"formula": "Sc5Ge2Sb2", "space_group": "Cmce", "property": "magnetic ground state among collinear orders", "method": {"name": "r²SCAN", "program": "dft", "known_error": "On metals with no moment on V to Ni or in an f shell in our tests, it told rightly whether a magnet has a net moment or is an antiferromagnet in 4 of 7, gave moments to 7 of 18 that have no magnetic order, and made weak magnets' moments several times too large. Its competing phases and elements may have used any of our builds. Put on one zero, their energies agreed within 0.13 meV per atom in nine of ten, but about one magnetic run in fifty ended in another state."}, "notes": ["The moments are spins alone, and a site's is that within a sphere whose radius is about 0.4 of its atom's shortest bond.", "A label such as Sc1 counts that element's sites, in the structure's order.", "The polarisation is averaged over about 0.1 eV.", "The values leave out spin–orbit coupling."], "caution": "Some of these results are doubtful; see the notes after them.", "structure": {"cell": {"a": 14.238, "b": 7.451, "c": 7.466}, "sites": [["Sc", "4a", 0, 0, 0], ["Sc", "16g", 0.1249, 0.1612, 0.3384], ["Ge", "8f", 0, 0.1411, 0.6396], ["Sb", "8d", 0.2051, 0, 0]], "relaxed_in": "r²SCAN", "starting_structure": "a calculated one from the Alexandria database"}, "values": {"magnetic_order": "ferromagnetic", "kind_of_order_is_decided_in_this_method": false, "net_moment_μB_per_formula_unit": 0.63, "magnetisation_T": 0.037, "site_moments_μB": {"Sc1": 0.09, "Sc2": 0.08}, "spin_polarisation_at_fermi_level_percent": 27, "list_of_orders": [{"order": "parallel spins", "energy_meV_per_magnetic_atom": 0}, {"order": "no moments", "energy_meV_per_magnetic_atom": 0.2}]}, "ground_state": {"method": "r²SCAN", "program": "dft", "energy_above_hull_meV_per_atom": 0}, "notes_on_the_results": {"notes": ["By their coarse meshes of k-points, the list's energies can be several meV off.", "The magnetic order is undecided, since the lowest states are too close to rank with confidence. One of them has no moments, and the values are for another. DFT often gives a metal weak moments that the real one lacks, so this one's may not be real.", "This is the lowest state found from eight collinear starts. The list's distances and energies, per Sc, are from rougher runs with fewer k-points, on the structure relaxed from parallel spins. With the full k-points, and relaxed only where that promised a gain, the best other state lies 0.3 meV per Sc higher.", "Its states at the Fermi level have no value with spin–orbit coupling, since the ground state and the further runs with it and without it don't all have the same net moment, which may or may not be the coupling's doing."]}}